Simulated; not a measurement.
{"formula": "Rb2Tl2HgBr6", "space_group": "C2/m", "property": "relaxed structure and formation energy", "method": {"name": "r²SCAN+rVV10", "program": "our DFT code"}, "notes": ["A learned potential took the relaxation's first steps, and DFT finished it. No distortion of lower symmetry was looked for, except any that an order of spins or orbitals brings, so the crystal may be unstable against one.", "The values with spin–orbit coupling rest on a further run, with no atom moved. All the others leave it out. In our tests on six compounds, our DFT code and VASP differed by 0.01 eV per atom on average in the coupling's effect on the formation energy.", "The hull is built from a list of measured and predicted phases of these elements, in the same method. Most of those were relaxed by a learned potential and then loosely by DFT, which in a few left the potential's cell as it was.", "Without spin–orbit coupling, which lowers free atoms of Tl, Pb, Bi and Po, the cohesive energy is too high.", "A label such as Br1 counts that element's sites, in the structure's order.", "The formation energy is relative to bcc Rb, hcp Tl, solid Hg and solid Br₂.", "Our list of phases has no other structure of this formula, so none was compared.", "Without spin–orbit coupling, the gap in r²SCAN+rVV10 of a halide of Tl or Pb is typically about 10% too narrow."], "values": {"formation_energy_eV_per_atom": -1.172, "energy_above_hull_meV_per_atom": 69, "cohesive_energy_eV_per_atom": 2.63, "band_gap_eV": 2.2, "gap_is_direct": true, "least_direct_gap_eV": 2.2, "density_g_per_cm3": 5.16, "volume_Å3_per_atom": 36.89, "magnetic_order": "none", "formation_energy_with_spin_orbit_eV_per_atom": -1.137, "band_gap_with_spin_orbit_eV": 2.14, "least_direct_gap_with_spin_orbit_eV": 2.14, "dimensions_of_bonding": 3, "is_polar": false, "nearest_neighbours_Å": {"Hg–Br": 2.85, "Tl–Br": 3.22, "Rb–Br": 3.36}, "neighbours": {"Rb": "6 Br (2 at 3.36, 2 at 3.38 and 2 at 3.40 Å) [RbBr₆ octahedron, angles 73 to 103°]", "Tl": "6 Br (2 at 3.22, 2 at 3.26 and 2 at 3.40 Å) [TlBr₆ octahedron, angles 77 to 99°]", "Hg": "6 Br at 2.85 Å [HgBr₆ octahedron, angles 87 to 93°]", "Br1": "1 Hg at 2.85 Å, 2 Tl at 3.22 Å and 2 Rb at 3.38 Å", "Br2": "1 Hg at 2.85 Å, 2 Tl at 3.26 and 3.40 Å and 2 Rb at 3.36 and 3.40 Å"}, "lowest_mixture_of_other_formulas": [{"formula": "Rb4HgBr6", "space_group": "R-3c", "share_of_atoms": 0.5, "formation_energy_eV_per_atom": -1.616, "structure_is_by_analogy": true}, {"formula": "Tl4HgBr6", "space_group": "P4/mnc", "share_of_atoms": 0.5, "formation_energy_eV_per_atom": -0.865, "structure_is_from": "the Materials Project"}], "energy_above_that_mixture_meV_per_atom": 69}, "structure": {"cell": {"a": 8.446, "b": 13.431, "c": 7.627, "beta": 110.3}, "sites": [["Rb", "4g", 0, 0.3426, 0], ["Tl", "4h", 0, 0.1853, 0.5], ["Hg", "2a", 0, 0, 0], ["Br", "4i", 0.1894, 0, 0.7551], ["Br", "8j", 0.221, 0.1458, 0.2308]], "relaxed_in": "r²SCAN+rVV10", "before_relaxation": {"source": "a calculated one from the Alexandria database", "space_group": "C2/m", "cell": {"a": 8.465, "b": 13.932, "c": 8.039, "beta": 109.54}, "sites": [["Rb", "4g", 0, 0.3375, 0], ["Tl", "4h", 0, 0.1895, 0.5], ["Hg", "2a", 0, 0, 0], ["Br", "4i", 0.1803, 0, 0.7863], ["Br", "8j", 0.2301, 0.155, 0.2412]]}}, "notes_on_the_results": {"notes": ["Through its 6 Br, Tl shares edges with 3 Tl and 2 Hg, and corners with 2 Hg. Through its 6 Br, Hg shares edges with 4 Tl, and corners with 4 Tl. That count leaves out Rb.", "No moments survive from a start with parallel spins.", "The band gap is direct, at a point near k = (0.59, 0, −0.06). Here k is in the reciprocal axes of the conventional cell."], "on_the_method": {"known_error": "On compounds with a large volume per atom in our tests, it missed measured formation enthalpies by 0.06 eV per atom and volumes by 1.7% on average. Its competing phases and elements may have used any of our builds. Put on one zero, their energies agreed within 0.13 meV per atom in nine of ten, but about one magnetic run in fifty ended in another state."}}, "run_times": {"relaxation_and_ground_state": ["The learned potential PET-MAD, first guess at the structure, which DFT may not use (11 atoms): 13 s on 4 vCPUs (AMD EPYC).", "Our DFT code, r²SCAN+rVV10 single point, 2 runs (11 atoms, 3×3×3 k-mesh): 11 s and 17 s (spin-polarised) on 4 vCPUs (Intel Xeon).", "Our DFT code, r²SCAN+rVV10 relaxation, 2 runs (11 atoms): 17 s (96 k-points, 2 steps) and 19 s (3×3×3 k-mesh, 9 steps) on 16 vCPUs (Intel Xeon).", "Our DFT code, r²SCAN+rVV10 single point with band energies (11 atoms, 3×3×3 k-mesh, bands at 81 k-points): 12 s on 16 vCPUs (Intel Xeon).", "Our DFT code, r²SCAN+rVV10 single point with band energies (11 atoms, 3×3×3 k-mesh, bands at 23 k-points): 18 s on 4 vCPUs (Intel Xeon).", "Our DFT code, r²SCAN+rVV10+SOC single point with band energies (11 atoms, 3×3×3 k-mesh, bands at 13 k-points): 10 s on 16 vCPUs (Intel Xeon).", "Together these used 19 vCPU-minutes."]}}